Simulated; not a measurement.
{"formula": "Sr2Mg3In", "space_group": "R-3m", "property": "relaxed structure and formation energy", "method": {"name": "r²SCAN", "program": "dft", "known_error": "On alloys and other crystals with few anions or none in our tests, it missed measured formation enthalpies by 0.05 eV per atom and volumes by 1.5% on average. Its competing phases and elements may have used any of our builds. Put on one zero, their energies agreed within 0.13 meV per atom in nine of ten, but about one magnetic run in fifty ended in another state."}, "notes": ["A learned potential took the relaxation's first steps, and DFT finished it. No distortion of lower symmetry was looked for, except any that an order of spins or orbitals brings, so the crystal may be unstable against one.", "The hull is built from a list of measured and predicted phases of these elements, in the same method. Most of those were relaxed by a learned potential and then loosely by DFT, which in a few left the potential's cell as it was.", "The states at the Fermi level are averaged over about 0.1 eV.", "The formation energy is relative to fcc Sr (ferromagnetic in r²SCAN, unlike the real metal; the moments lower that metal by about 8 meV per Sr atom), hcp Mg and tetragonal In.", "Our list of phases has no other structure of this formula, so none was compared."], "structure": {"cell": {"a": 6.304, "c": 15.748}, "sites": [["Sr", "6c", 0, 0, 0.3731], ["Mg", "9d", 0.5, 0, 0.5], ["In", "3a", 0, 0, 0]], "relaxed_in": "r²SCAN", "before_relaxation": {"source": "a calculated one from the Alexandria database", "space_group": "R-3m", "cell": {"a": 6.305, "c": 15.864}, "sites": [["Sr", "6c", 0, 0, 0.3731], ["Mg", "9d", 0.5, 0, 0.5], ["In", "3a", 0, 0, 0]]}}, "values": {"formation_energy_eV_per_atom": -0.254, "energy_above_hull_meV_per_atom": 16, "cohesive_energy_eV_per_atom": 2.11, "band_gap_eV": 0.0, "states_at_fermi_level_per_eV_per_atom": 0.64, "unenhanced_sommerfeld_coefficient_mJ_per_K2_per_mol_of_atoms": 1.5, "density_g_per_cm3": 3.34, "volume_Å3_per_atom": 30.11, "magnetic_order": "none", "dimensions_of_bonding": 3, "is_polar": false, "nearest_neighbours_Å": {"Mg–Mg": 3.15, "Mg–In": 3.19, "Sr–In": 3.69}, "neighbours": {"Sr": "3 In at 3.69 Å, 9 Mg at 3.73 Å and 4 Sr (3 at 3.85 and 1 at 4.00 Å)", "Mg": "4 Mg at 3.15 Å, 2 In at 3.19 Å and 6 Sr at 3.73 Å [icosahedron]", "In": "6 Mg at 3.19 Å and 6 Sr at 3.69 Å [icosahedron]"}, "lowest_mixture_of_other_formulas": [{"formula": "SrMg2", "space_group": "P6_3/mmc", "share_of_atoms": 0.5, "formation_energy_eV_per_atom": -0.111, "structure_is_from": "the Materials Project"}, {"formula": "SrMgIn", "space_group": "P4/nmm", "share_of_atoms": 0.5, "formation_energy_eV_per_atom": -0.428, "structure_is_by_analogy": true}], "energy_above_that_mixture_meV_per_atom": 16}, "notes_on_the_results": {"notes": ["The relaxed crystal is itself among the listed phases, one from Alexandria.", "No lower state came from starting with parallel or opposed spins."]}, "run_times": {"relaxation_and_ground_state": ["The learned potential PET-MAD, first guess at the structure, which DFT may not use (6 atoms): 8 s on 4 vCPUs (AMD EPYC).", "r²SCAN single point, 8 runs: from 6 s (6 atoms, 6×6×6 k-mesh, light settings) to 14 s (12 atoms, 108 k-points, spin-polarised, light settings) on 4 vCPUs (AMD EPYC), summing to 87 s.", "r²SCAN single point, 2 runs (12 atoms, 108 k-points, spin-polarised, light settings): 10 to 11 s each on 16 vCPUs (AMD EPYC).", "r²SCAN relaxation (6 atoms, 6×6×6 k-mesh, 5 steps): 12 s on 4 vCPUs (AMD EPYC).", "r²SCAN relaxation (6 atoms, 8×8×8 k-mesh, 3 steps): 8 s on 16 vCPUs (AMD EPYC).", "r²SCAN single point with band energies (6 atoms, 320 k-points, bands at 162 k-points): 18 s on 4 vCPUs (AMD EPYC).", "Together these used 16 vCPU-minutes."]}}